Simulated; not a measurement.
{"material": "amorphous Y₂O₃", "nominal_atomic_percent": {"O": 60.0, "Y": 40.0}, "how_its_cells_were_made": "The learned potential PET-MAD-S 1.6 cooled 6 melts of about 100 atoms (starting temperature 3400 to 4200 K) at 85 to 820 K/ps, with its pressure corrected to DFT's, to 45% of their starting temperature, and then to 300 K in a few ps. VASP, in r²SCAN+rVV10 without spin, then relaxed each glass's atoms and volume at 0 K. Springs kept the hot anions from pairing. So fast a quench leaves more disorder than a real glass has, and the composition may really crystallise or unmix.", "remarks": ["Some of these results are doubtful; see the notes after them."], "cell": "Number 2 of 5. One cell's values scatter about the glass's.", "atoms_in_the_cell": {"O": 60, "Y": 40}, "structure": {"method": "A learned potential's quench, last relaxed in r²SCAN+rVV10 by our DFT code.", "cubic_cell_side_angstrom": 11.388, "positions_angstrom": {"O": [[6.4, 2.77, 1.05], [6.32, 10.72, 1.52], [9.76, 8.59, 5.54], [10.03, 5.16, 11.19], [7.08, 0.18, 10.06], [8.08, 0.57, 7.14], [9.83, 5.21, 7.95], [3.38, 10.48, 7.97], [1.38, 4.23, 10.95], [0.7, 2.08, 5.62], [5.09, 8.34, 7.91], [9.14, 3.24, 5.74], [10.87, 7.86, 8.15], [7.17, 7.45, 5.67], [3.06, 8.6, 1.85], [3.14, 0.63, 3.24], [4.12, 1.12, 0.29], [0.67, 8.51, 3.98], [5.38, 7.03, 2.35], [5.15, 1.32, 8.39], [7.71, 5.22, 1.48], [0.97, 6.42, 1.91], [9.41, 7.46, 2.71], [1.6, 9.75, 10.27], [6.11, 3.54, 6.79], [10.18, 2.29, 10.91], [7.88, 8.89, 8.19], [4.66, 7.18, 10.49], [1.26, 4.53, 8.06], [2.29, 10.11, 5.38], [4.04, 5.32, 7.61], [7.65, 9.47, 3.74], [4.06, 3.11, 2.68], [9.43, 11.25, 4.55], [9.3, 10.69, 1.63], [0.07, 6.26, 5.96], [6.61, 1.69, 3.97], [1.78, 7.03, 10.21], [3.64, 2.04, 5.92], [2.31, 7.95, 7.18], [0.49, 10.24, 1.84], [6.66, 5.04, 4.11], [10.18, 4.67, 3.21], [9.85, 11.01, 10.41], [10.3, 2.41, 8.03], [4.63, 9.9, 10.33], [1.06, 2.64, 2.15], [7.27, 8.1, 11.32], [1.36, 1.29, 11.1], [7.67, 2.98, 9.73], [7.22, 5.88, 7.93], [3.6, 5.17, 1.18], [2.22, 1.68, 8.53], [9.08, 2.13, 2.15], [1.98, 4.99, 4.33], [10.54, 8.02, 10.95], [5.74, 10.58, 6.15], [4.12, 3.46, 10.13], [0.04, 10.81, 7.28], [4.0, 6.96, 5.07]], "Y": [[7.25, 7.29, 3.54], [2.79, 2.82, 0.74], [5.11, 8.69, 0.8], [9.05, 7.15, 7.09], [10.08, 9.47, 3.35], [8.98, 6.85, 0.67], [8.48, 3.44, 0.38], [5.76, 5.72, 6.16], [3.3, 5.46, 10.45], [4.07, 9.01, 6.12], [10.13, 1.07, 6.17], [11.2, 6.45, 3.84], [0.1, 4.44, 1.39], [5.87, 1.48, 6.03], [10.94, 0.83, 1.0], [5.77, 1.99, 10.45], [2.15, 10.13, 3.19], [5.02, 1.15, 2.31], [11.31, 6.08, 9.46], [6.49, 7.43, 9.23], [7.86, 9.81, 5.91], [5.63, 4.65, 2.06], [5.77, 10.58, 8.47], [2.92, 0.14, 10.05], [11.14, 4.08, 6.49], [8.9, 1.14, 9.23], [2.35, 2.69, 4.06], [0.5, 8.8, 6.22], [3.2, 8.47, 9.17], [3.14, 6.53, 2.9], [2.13, 0.5, 6.7], [11.03, 9.64, 9.31], [2.36, 5.96, 6.38], [0.57, 2.71, 9.55], [8.01, 10.17, 0.01], [8.09, 3.85, 7.76], [8.37, 3.58, 3.75], [1.07, 8.33, 0.61], [7.91, 0.23, 2.97], [3.88, 3.14, 7.92]]}}, "density": {"method": "The volume that VASP's r²SCAN+rVV10 gave after the learned potential's quench.", "known_error": "It was 4% from the measured density (root mean square) in 45 oxide glasses and dense films.", "g_per_cm3": 5.08}, "thermal_conductivity": {"method": "Calculated by the harmonic theory of Allen and Feldman, in r²SCAN+rVV10 without spin, by our plane-wave PAW DFT code. That relaxed the cell's atoms again at its volume, to 0.003 eV/Å, and found its force constants by perturbation theory, at 500 eV and Γ. They were interpolated to 4×4×4 wavevectors, with the long-ranged forces of the Born charges. A mode's diffusivity sums its couplings to the others by the heat flux, and we gave that sum's delta function a Gaussian's standard deviation of 0.98 meV, which is four spacings of the lower half of the modes. The modes have Bose–Einstein statistics, and the structure is frozen at every temperature. Anharmonicity, the long free paths of sound waves, any electrons' heat and a film's interfaces are left out.", "known_error": "It usually reads low, and it failed its check on films. For about 55 bulk oxide glasses at room temperature, it gave a median 0.8 of the measured value, and 0.65 to 1.1 for eight in ten. About a quarter of those were measured as diffusivities, which we multiplied by our own heat capacities. For 19 oxide and nitride films the median was 0.8 too, but that range was 0.5 to 1.6, and it predicted the changes between one laboratory's films no better than assuming none. In–Zn and In–Ga–Zn oxides read 0.45 to 0.75, and no oxide of Hf or Zr could be checked. Other temperatures are nearly unchecked, and the cold values can be much lower still, as Si₃N₄'s was at 100 K.", "at_300_k_w_per_m_k": 0.923, "along_x_y_and_z_at_300_k_w_per_m_k": [0.932, 0.963, 0.874], "by_temperature_w_per_m_k": {"100 K": 0.5, "150 K": 0.682, "200 K": 0.798, "250 K": 0.873, "300 K": 0.923, "400 K": 0.98, "500 K": 1.01, "600 K": 1.03}}, "dielectric_response": {"method": "Perturbation theory in r²SCAN+rVV10 by our DFT code, on a shifted 2×2×2 mesh, with the ions' part from the harmonic modes at Γ. One soft mode can dominate that part in a cell.", "known_error": "These weren't themselves checked against measurements. In 356 oxide cells both constants were a median 2% above those of a method in VASP, whose static constant erred by about 25% against measured oxides. That one was 1.6 to 1.8 times too high for five of nine films with much La or Zr, and only 0.4 to 0.6 of the four highest measured constants, those of Nb₂O₅, SrTa₂O₆, LaLuO₃ and a bismuth borate.", "electronic_dielectric_constant": 3.92, "static_dielectric_constant": 19.1, "mean_born_charges_e": {"O": -2.44, "Y": 3.66}}, "notes_on_the_results": {"remarks": ["3 of the 6 melts showed Bragg peaks at first, and ended amorphous only when cooled again, faster.", "1 of the 6 melts ended with crystallites or stacked layers, and is left out."]}, "run_times": ["r²SCAN+rVV10 relaxation, perturbation theory with a field and Allen–Feldman sums in our DFT code (100 atoms): 650 s on 16 vCPUs (AMD EPYC)."]}